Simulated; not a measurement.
{"formula": "Li2MnAlS4", "space_group": "P2/m", "property": "band gap", "method": {"name": "HSE06, without phonons or spin–orbit coupling", "program": "dft", "known_error": "In our tests on 44 magnetic insulators of 3d metals, HSE06 missed the measured gap, mostly an edge of absorption, by 0.7 eV on average, and was usually too wide."}, "notes": ["Whether the gap is direct is judged in the zone of the magnetic cell, which is twice as large as the crystal's primitive cell and folds its bands.", "HSE06 can hold up moments and open a false gap in a compound that is really a metal, as many with one d electron or a mixed valence are.", "The remaining notes are on the crystal's structure and ground state.", "r²SCAN can choose the wrong magnetic order, or give one to a crystal that really has none."], "caution": "The crystal's structure or ground state is in some doubt; see the notes after the results.", "structure": {"cell": {"a": 6.193, "b": 3.463, "c": 6.394, "beta": 109.91}, "sites": [["Li", "1a", 0, 0, 0], ["Li", "1e", 0.5, 0.5, 0], ["Mn", "1f", 0, 0.5, 0.5], ["Al", "1g", 0.5, 0, 0.5], ["S", "2m", 0.2383, 0, 0.716], ["S", "2n", 0.2737, 0.5, 0.266]], "relaxed_in": "r²SCAN", "starting_structure": "a calculated one from the Alexandria database"}, "values": {"band_gap_eV": 0.66, "gap_type": "indirect", "least_direct_gap_eV": 0.98}, "ground_state": {"method": "r²SCAN", "program": "dft", "energy_above_hull_meV_per_atom": 47, "band_gap_eV": 0.09, "magnetic_order": "antiferromagnetic", "kind_of_order_is_decided_in_this_method": false}, "notes_on_the_results": {"notes": ["The remaining notes are on the crystal's structure and ground state.", "The magnetic order is undecided, since the lowest states are too close to rank with confidence.", "Against the structure on which the magnetic orders were first compared, the lowest one's relaxation strains the crystal by up to 2.6% and shifts atoms by up to 0.12 Å.", "Calculated moments can open a gap as narrow as this crystal's in one that is really a metal, as r²SCAN's do in TaSe₂, though a real gap may also be wider."]}, "run_times": {"this_property": ["HSE06 single point with band energies, 4 runs (16 atoms, 3×3×3 k-mesh, spin-polarised): from 28 s (bands at 11 k-points) to 42 s (bands at 15 k-points) on 16 vCPUs (Intel Xeon), summing to 2.3 min.", "PBEsol+U single point, 2 runs (16 atoms, 16 k-points, spin-polarised): 8 to 11 s each on 4 vCPUs (Intel Xeon).", "PBEsol+U search for the lowest filling of the orbitals (16 atoms, 16 k-points, spin-polarised, light settings): 20 s on 4 vCPUs (Intel Xeon).", "Together these used 40 vCPU-minutes."]}}